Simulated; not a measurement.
{"material": "AlN with In on 8.33% of the cation sites, with the dopants filling whole columns along c, stress-free", "series": ["AlN with 4 In on cation sites, in a cell of 48 formula units, stress-free: the dopants' arrangement changes", "AlN with 4 X on cation sites, in a cell of 48 formula units, with the dopants filling whole columns along c, stress-free: the element X changes", "AlN with n In on cation sites, in a cell of 48 formula units, with the dopants filling whole columns along c, stress-free: the number n changes"], "method": "Plane-wave PAW DFT in our DFT code, with static nuclei, in a neutral periodic cell of 48 formula units, Al44In4N48. Structures were searched with the learned potential PET-MAD, which also proposed the steps, and relaxed on r²SCAN+rVV10's forces at the k-point (¼, ¼, ¼). Values in r²SCAN, PBEsol and LDA are each relaxed again in that functional, on its own lattice, and HSE06's are single points on the r²SCAN+rVV10 structures. Energies, gaps and charges are taken on four k-points that include Γ, after a search for lower electronic states, which also tries spin in the main method, and in the others if the gap is narrow. A gap is between the last filled and the first empty level there, a defect's included. The smooth cutoff is centred at 570 eV, or 510 eV in HSE06. The cell's size and c/a are free, and it keeps its hexagonal or cubic shape. Coordinations are Hoppe's effective ones, with their weighted bond lengths. The layered structure is the wurtzite's own cell, relaxed with each column's mean buckling held at zero, so it needn't be a minimum. Rock salt and zinc blende have a quasi-random arrangement of their own. Two cells' levels are lined up by the mean electrostatic potential at their N atoms. There is no vibrational, surface or interface energy.", "known_errors": ["The checks against measurements give mean differences, for r²SCAN+rVV10 unless another method is named. Our marks were set beforehand. A value's is in brackets, and changes between compositions or stresses have to be within 50% of their size, with 80% going the right way.", "The lattice constant a, against AlScN and GaScN films: 0.8% off on 13 values (mark 1%); the changes are 31% off; 9 of 9 go the right way. This met our marks.", "The ratio c/a, against AlScN, AlBN, GaScN and ZnMgO films: 0.9% off on 20 values (mark 1.5%); the changes are 33% off; 12 of 12 go the right way. This met our marks.", "The HSE06 gap, against AlScN, AlBN, AlYN and ZnMgO films: 12% off on 13 values (mark 10%); the changes are 39% off; 7 of 8 go the right way. This missed our marks.", "The dopant's share past which rock salt is lower than wurtzite, against where it first appears in films: 33% off on 4 values (mark 25%). This missed our marks. It's 49% against 35 to 40% in AlScN, 37% against 58% in ZnMgO, and 19% against 30% in AlCrN.", "Other dopants weren't checked, nor the effects of vacancies or strain.", "VASP's r²SCAN+rVV10 differs by 1% on 7 energies (of 339 meV per formula unit on average).", "In undoped crystals, on 33 energies (of 350 meV per formula unit on average), the differences from the RPA are 3% for r²SCAN+rVV10, 5% for r²SCAN, 9% for PBEsol, 6% for LDA and 4% for HSE06.", "A doped cell's stress-free phases are searched twice, the second time harder. So a lower form may remain.", "Another quasi-random arrangement of the dopants changed 36 energies between phases by 5% on average, and 27 meV per formula unit at most."], "energy_over_the_wurtzite_phase_meV_per_formula_unit": {"layered hexagonal (held flat)": {"r²SCAN+rVV10": 289.5, "r²SCAN": 299.1, "PBEsol": 254.4, "LDA": 255.7, "HSE06": 288.1, "methods_agree_on_the_sign": "yes"}, "rock salt": {"r²SCAN+rVV10": 406.5, "r²SCAN": 449.2, "PBEsol": 317.9, "LDA": 309.4, "HSE06": 404.7, "methods_agree_on_the_sign": "yes"}, "zinc blende": {"r²SCAN+rVV10": 49.8, "r²SCAN": 50.2, "PBEsol": 44.6, "LDA": 44.7, "HSE06": 53.6, "methods_agree_on_the_sign": "yes"}}, "lowest_of_these": {"r²SCAN+rVV10": "wurtzite", "r²SCAN": "wurtzite", "PBEsol": "wurtzite", "LDA": "wurtzite", "HSE06": "wurtzite"}, "changes": {"from": "AlN with In on 8.33% of the cation sites, stress-free", "the wurtzite phase's own energy, in meV per formula unit": {"r²SCAN+rVV10": -9.9, "r²SCAN": -9.9, "PBEsol": -8.4, "LDA": -8.5, "HSE06": -9.3, "methods_agree_on_the_sign": "yes"}, "the layered hexagonal (held flat) phase's energy over the wurtzite phase's, in meV per formula unit": {"r²SCAN+rVV10": 23.1, "r²SCAN": 23.0, "PBEsol": 20.7, "LDA": 21.5, "HSE06": 22.4, "methods_agree_on_the_sign": "yes"}, "the rock salt phase's energy over the wurtzite phase's, in meV per formula unit": {"r²SCAN+rVV10": 10.0, "r²SCAN": 9.9, "PBEsol": 8.4, "LDA": 8.5, "HSE06": 9.4, "methods_agree_on_the_sign": "yes"}, "the zinc blende phase's energy over the wurtzite phase's, in meV per formula unit": {"r²SCAN+rVV10": 9.9, "r²SCAN": 9.9, "PBEsol": 8.4, "LDA": 8.5, "HSE06": 9.3, "methods_agree_on_the_sign": "yes"}, "the wurtzite phase's gap, in eV": {"r²SCAN+rVV10": 0.1, "r²SCAN": 0.09, "PBEsol": 0.09, "LDA": 0.09, "HSE06": 0.1, "methods_agree_on_the_sign": "yes"}, "the wurtzite phase's last filled and first empty levels, in eV": {"HSE06": [-0.14, -0.04]}}, "phases": {"wurtzite": {"search": "PET-MAD relaxed 51 starts, of which 51 kept this phase, and r²SCAN+rVV10 refined 2.", "r²SCAN+rVV10": {"a_A": 3.138, "c_A": 5.035, "c_over_a": 1.605, "mean_u": 0.3812, "least_and_most_buckling_of_a_column_A": [0.36, 0.65], "volume_per_cation_site_A3": 21.46, "by_element": {"Al": {"coordination": 4.0, "bond_A": 1.894, "bader_charge_e": 2.5}, "In": {"coordination": 4.0, "bond_A": 2.122, "bader_charge_e": 1.56}, "N": {"coordination": 3.9, "bond_A": 1.901, "bader_charge_e": -2.42}}}, "r²SCAN": {"a_A": 3.142, "c_A": 5.042}, "PBEsol": {"a_A": 3.146, "c_A": 5.047}, "LDA": {"a_A": 3.12, "c_A": 5.007}, "gap_eV": {"r²SCAN+rVV10": 4.11, "r²SCAN": 4.11, "PBEsol": 3.45, "LDA": 3.69, "HSE06": 4.89}}, "layered hexagonal (held flat)": {"r²SCAN+rVV10": {"a_A": 3.321, "c_A": 4.242, "c_over_a": 1.278, "mean_u": 0.5, "least_and_most_buckling_of_a_column_A": [0.0, 0.0], "volume_per_cation_site_A3": 20.26, "by_element": {"Al": {"coordination": 4.5, "bond_A": 1.95, "bader_charge_e": 2.52}, "In": {"coordination": 5.0, "bond_A": 2.123, "bader_charge_e": 1.68}, "N": {"coordination": 4.5, "bond_A": 1.96, "bader_charge_e": -2.45}}}, "r²SCAN": {"a_A": 3.324, "c_A": 4.25}, "PBEsol": {"a_A": 3.332, "c_A": 4.248}, "LDA": {"a_A": 3.307, "c_A": 4.208}, "gap_eV": {"r²SCAN+rVV10": 3.23, "r²SCAN": 3.24, "PBEsol": 2.63, "LDA": 2.87, "HSE06": 3.99}, "last_filled_and_first_empty_levels'_shifts_from_the_wurtzite_phase_eV": {"HSE06": [1.24, 0.34]}}, "rock salt": {"search": "PET-MAD relaxed 51 starts, of which 51 kept this phase, and r²SCAN+rVV10 refined 2.", "r²SCAN+rVV10": {"a_A": 4.1, "volume_per_cation_site_A3": 17.22, "by_element": {"Al": {"coordination": 5.9, "bond_A": 2.034, "bader_charge_e": 2.54}, "In": {"coordination": 6.0, "bond_A": 2.174, "bader_charge_e": 1.75}, "N": {"coordination": 5.9, "bond_A": 2.042, "bader_charge_e": -2.47}}}, "r²SCAN": {"a_A": 4.105}, "PBEsol": {"a_A": 4.11}, "LDA": {"a_A": 4.075}, "gap_eV": {"r²SCAN+rVV10": 4.82, "r²SCAN": 4.8, "PBEsol": 3.92, "LDA": 4.04, "HSE06": 5.46}, "last_filled_and_first_empty_levels'_shifts_from_the_wurtzite_phase_eV": {"HSE06": [0.83, 1.4]}}, "zinc blende": {"search": "PET-MAD relaxed 51 starts, of which 51 kept this phase, and r²SCAN+rVV10 refined 2.", "r²SCAN+rVV10": {"a_A": 4.415, "volume_per_cation_site_A3": 21.51, "by_element": {"Al": {"coordination": 4.0, "bond_A": 1.895, "bader_charge_e": 2.49}, "In": {"coordination": 4.0, "bond_A": 2.109, "bader_charge_e": 1.51}, "N": {"coordination": 3.9, "bond_A": 1.904, "bader_charge_e": -2.41}}}, "r²SCAN": {"a_A": 4.42}, "PBEsol": {"a_A": 4.425}, "LDA": {"a_A": 4.39}, "gap_eV": {"r²SCAN+rVV10": 3.66, "r²SCAN": 3.7, "PBEsol": 3.02, "LDA": 3.07, "HSE06": 4.3}, "last_filled_and_first_empty_levels'_shifts_from_the_wurtzite_phase_eV": {"HSE06": [0.15, -0.44]}}}, "r²SCAN+rVV10_structure_of_the_wurtzite_phase": {"cell_A": [[9.413, 0.0, 0.0], [0.0, 10.869, 0.0], [0.0, 0.0, 10.07]], "fractional_positions": {"Al": "0.9970 0.0006 0.9999; 0.1639 0.2561 0.9998; 0.0022 0.1670 0.2493; 0.1659 0.4187 0.2494; 0.9970 0.0006 0.4999; 0.1639 0.2561 0.4998; 0.0022 0.1670 0.7492; 0.1659 0.4187 0.7494; 0.9978 0.4996 0.9993; 0.1633 0.7451 0.9999; 0.0030 0.6661 0.2499; 0.1616 0.9138 0.2510; 0.9978 0.4996 0.4993; 0.1633 0.7451 0.4999; 0.0030 0.6661 0.7499; 0.1616 0.9138 0.7510; 0.5020 0.2540 0.9999; 0.3312 0.1726 0.2513; 0.4980 0.4126 0.2499; 0.5020 0.2540 0.4999; 0.3312 0.1726 0.7513; 0.4980 0.4126 0.7499; 0.3335 0.5004 0.9989; 0.4987 0.7480 0.0014; 0.3293 0.6668 0.2496; 0.5013 0.9186 0.2514; 0.3335 0.5004 0.4989; 0.4987 0.7480 0.5014; 0.3293 0.6668 0.7496; 0.5013 0.9186 0.7514; 0.6707 0.9999 0.9996; 0.8341 0.2480 0.9994; 0.6665 0.1663 0.2489; 0.8361 0.4106 0.2498; 0.6707 0.9999 0.4996; 0.8341 0.2480 0.4994; 0.6665 0.1663 0.7489; 0.8361 0.4106 0.7498; 0.6688 0.4941 0.0013; 0.8384 0.7529 0.0010; 0.8367 0.9216 0.2499; 0.6688 0.4941 0.5013; 0.8384 0.7529 0.5010; 0.8367 0.9216 0.7499", "In": "0.3323 0.0010 0.9996; 0.3323 0.0010 0.4996; 0.6677 0.6657 0.2496; 0.6677 0.6657 0.7496", "N": "0.0019 0.0030 0.1887; 0.1653 0.2533 0.1891; 0.0017 0.1668 0.4395; 0.1650 0.4207 0.4393; 0.0019 0.0030 0.6887; 0.1653 0.2533 0.6891; 0.0017 0.1668 0.9395; 0.1650 0.4207 0.9393; 0.9983 0.4998 0.1895; 0.1661 0.7485 0.1887; 0.9981 0.6636 0.4387; 0.1485 0.9063 0.4372; 0.9983 0.4998 0.6895; 0.1661 0.7485 0.6887; 0.9981 0.6636 0.9387; 0.1485 0.9063 0.9372; 0.3304 0.0028 0.2134; 0.4994 0.2478 0.1889; 0.3324 0.1865 0.4374; 0.5006 0.4188 0.4389; 0.3304 0.0028 0.7134; 0.4994 0.2478 0.6889; 0.3324 0.1865 0.9374; 0.5006 0.4188 0.9389; 0.3339 0.5000 0.1896; 0.4824 0.7585 0.1864; 0.3326 0.6663 0.4390; 0.5176 0.9082 0.4364; 0.3339 0.5000 0.6896; 0.4824 0.7585 0.6864; 0.3326 0.6663 0.9390; 0.5176 0.9082 0.9364; 0.6674 0.0003 0.1890; 0.8350 0.2460 0.1893; 0.6661 0.1667 0.4396; 0.8347 0.4134 0.4391; 0.6674 0.0003 0.6890; 0.8350 0.2460 0.6893; 0.6661 0.1667 0.9396; 0.8347 0.4134 0.9391; 0.6676 0.4802 0.1874; 0.8515 0.7603 0.1872; 0.6696 0.6639 0.4634; 0.8338 0.9182 0.4387; 0.6676 0.4802 0.6874; 0.8515 0.7603 0.6872; 0.6696 0.6639 0.9634; 0.8338 0.9182 0.9387"}}, "run_times": ["one phase's search with PET-MAD, and its r²SCAN+rVV10 relaxations in our DFT code, 4 runs (96 atoms): 97 to 241 s each on 8 vCPUs (AMD EPYC).", "one phase's search with PET-MAD, and its r²SCAN+rVV10 relaxations in our DFT code, 2 runs (96 atoms): 121 to 136 s each on 4 vCPUs (AMD EPYC).", "one route's r²SCAN+rVV10 relaxations and elastic bands in our DFT code, with starts and steps from PET-MAD (96 atoms): 500 s on 8 vCPUs (AMD EPYC).", "r²SCAN+rVV10 single points in our DFT code, with a search for lower electronic states and Bader charges (96 atoms): 368 s on 8 vCPUs (Intel Xeon).", "the phases, bands and saddle relaxed again in r²SCAN, in our DFT code, with steps from PET-MAD (96 atoms): 897 s on 8 vCPUs (Intel Xeon).", "r²SCAN single points in our DFT code, with a search for lower electronic states (96 atoms): 125 s on 8 vCPUs (Intel Xeon).", "the phases, bands and saddle relaxed again in PBEsol, in our DFT code, with steps from PET-MAD (96 atoms): 268 s on 8 vCPUs (Intel Xeon).", "PBEsol single points in our DFT code, with a search for lower electronic states (96 atoms): 58 s on 8 vCPUs (Intel Xeon).", "the phases, bands and saddle relaxed again in LDA, in our DFT code, with steps from PET-MAD (96 atoms): 682 s on 8 vCPUs (Intel Xeon).", "LDA single points in our DFT code, with a search for lower electronic states (96 atoms): 134 s on 8 vCPUs (Intel Xeon).", "HSE06 single points in our DFT code, with a search for lower electronic states (96 atoms): 704 s on 16 vCPUs (AMD EPYC)."]}